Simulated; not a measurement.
{"material": "amorphous Ti₀.₆Hf₀.₄O₂ on GaN", "family": "amorphous insulators on GaN and silicon carbide", "design": {"channel": "GaN", "host": "Ti", "guest": "Hf", "share": 0.4, "nitrogen": 0}, "what": "one periodic stack of amorphous Ti₀.₆Hf₀.₄O₂ and GaN(0001), with two interfaces", "formula": "Ga120Hf14Ti21H18N120O79", "method": "Quenched from the melt with the learned potential PET-MAD, and partly relaxed in r²SCAN with the channel's inner planes held. The barriers use this stack's line-up, HSE06 edges for the channel, and dielectric-dependent PBE0 edges for the vibrating glass. The channel is two mirrored halves, whose backs are capped with hydrogen and face each other across a gap.", "check_against_measurements": {"summary": "Barriers for holes were compared with 18 photoemission values from three groups, mostly of simple oxides on GaN. A change of insulator within one group's values was 0.63 eV off, against 1.03 eV for predicting no change, but among the metal oxides alone it was hardly better than predicting no change. Barriers for electrons failed the same check (1.6 eV off, no better than no change), and oxynitrides, the interface's own dipole and the other properties are unchecked.", "properties": {"barrier for holes": {"bar": "missed, with an error in a change of 0.63 eV, where 0.5 was allowed and predicting no change gives 1.03", "least_change_taken_as_resolved": "0.65 eV"}}, "failed": {"barrier for electrons": "an error in a change of 1.63 eV, against a bar of 0.50 and 1.60 for predicting no change"}}, "known_limit": "Against 12 measured cases on GaN and SiC, ten of this method's conduction edges were within about 0.8 eV, as often high as low. MgO's was about 3 eV too low, and that of an oxide of Al and Ti 1.5 eV too high. So a change in the barrier for electrons between insulators was no better than predicting none.", "caveats": ["By our own rule, a cell is partly crystallised if its cations' strongest Bragg peak is over half a perfect crystal's. Glassy ones have 0.15 to 0.4 of it, and some lie between.", "The hybrid's gaps of these glasses can miss those of real films by about 2 eV either way. Silica's is 9.9 eV against a measured 8.9 (Afanas'ev and Stesmans, 2000), and MgO's barriers on GaN are 2.3 eV for holes and 0.1 for electrons, against a measured 1.2 and 2.8 (Supardan and colleagues, 2019)."], "against_photoemission": "This very pair wasn't compared. In the check's TiO₂ on GaN, the insulator's conduction edge over the channel's valence edge is 0.53 eV above one group's measured value, and the barrier for holes is 0.34 eV above one group's measured value. This design may miss by another amount.", "quench_ps": 13.8, "partly_crystallised": false, "strongest_bragg_peak_of_the_cations": 0.359, "barriers_ev": {"electrons": 0.741, "holes": 1.021}, "r2scan_gap_at_one_k_point_ev": 2.394, "largest_force_left_ev_angstrom": 0.134, "structure_from_learned_potential": {"lattice_angstrom": [[9.567, 5.524, 0.0], [-9.567, 5.524, 0.0], [0.0, 0.0, 43.976]], "sites_fractional": [["Ga", 0.0016, 0.5018, 0.6381], ["Ga", 0.166, 0.8349, 0.6369], ["Ga", 0.0029, 0.0042, 0.6381], ["Ga", 0.1659, 0.3334, 0.6393], ["Ga", 0.335, 0.671, 0.6377], ["Ga", 0.3324, 0.1701, 0.6384], ["Ga", 0.5019, 0.5036, 0.6402], ["Ga", 0.6679, 0.8349, 0.6366], ["Ga", 0.5003, 0.0033, 0.6377], ["Ga", 0.6653, 0.3358, 0.6369], ["Ga", 0.8352, 0.6671, 0.6363], ["Ga", 0.8302, 0.1696, 0.6388], ["N", 0.1682, 0.6687, 0.6227], ["N", 0.3332, 0.004, 0.6238], ["N", 0.168, 0.1708, 0.623], ["N", 0.3334, 0.5013, 0.6248], ["N", 0.5009, 0.8372, 0.6231], ["N", 0.4988, 0.3371, 0.6238], ["N", 0.6675, 0.6665, 0.6233], ["N", 0.835, 0.0042, 0.6245], ["N", 0.6646, 0.1685, 0.6227], ["N", 0.8337, 0.4977, 0.6228], ["N", 0.0007, 0.8378, 0.623], ["N", 1.0, 0.3332, 0.6243], ["Ga", 0.1669, 0.6667, 0.5788], ["Ga", 0.3335, 0.0009, 0.5791], ["Ga", 0.1671, 0.1676, 0.579], ["Ga", 0.3334, 0.4998, 0.5798], ["Ga", 0.4998, 0.8339, 0.5788], ["Ga", 0.4997, 0.3341, 0.5793], ["Ga", 0.6663, 0.6658, 0.579], ["Ga", 0.834, 0.001, 0.5794], ["Ga", 0.6665, 0.1668, 0.5788], ["Ga", 0.8335, 0.4992, 0.5787], ["Ga", 0.0003, 0.8343, 0.5788], ["Ga", 0.0002, 0.3332, 0.5795], ["N", 0.0, 0.5, 0.5644], ["N", 0.1667, 0.8333, 0.5644], ["N", 0.0, 0.0, 0.5644], ["N", 0.1667, 0.3333, 0.5644], ["N", 0.3333, 0.6667, 0.5644], ["N", 0.3333, 0.1667, 0.5644], ["N", 0.5, 0.5, 0.5644], ["N", 0.6667, 0.8333, 0.5644], ["N", 0.5, 0.0, 0.5644], ["N", 0.6667, 0.3333, 0.5644], ["N", 0.8333, 0.6667, 0.5644], ["N", 0.8333, 0.1667, 0.5644], ["Ga", 0.0, 0.5, 0.5199], ["Ga", 0.1667, 0.8333, 0.5199], ["Ga", 0.0, 0.0, 0.5199], ["Ga", 0.1667, 0.3333, 0.5199], ["Ga", 0.3333, 0.6667, 0.5199], ["Ga", 0.3333, 0.1667, 0.5199], ["Ga", 0.5, 0.5, 0.5199], ["Ga", 0.6667, 0.8333, 0.5199], ["Ga", 0.5, 0.0, 0.5199], ["Ga", 0.6667, 0.3333, 0.5199], ["Ga", 0.8333, 0.6667, 0.5199], ["Ga", 0.8333, 0.1667, 0.5199], ["N", 0.1667, 0.6667, 0.5054], ["N", 0.3333, 1.0, 0.5054], ["N", 0.1667, 0.1667, 0.5054], ["N", 0.3333, 0.5, 0.5054], ["N", 0.5, 0.8333, 0.5054], ["N", 0.5, 0.3333, 0.5054], ["N", 0.6667, 0.6667, 0.5054], ["N", 0.8333, 1.0, 0.5054], ["N", 0.6667, 0.1667, 0.5054], ["N", 0.8333, 0.5, 0.5054], ["N", 0.0, 0.8333, 0.5054], ["N", 1.0, 0.3333, 0.5054], ["Ga", 0.1667, 0.6667, 0.4608], ["Ga", 0.3333, 1.0, 0.4608], ["Ga", 0.1667, 0.1667, 0.4608], ["Ga", 0.3333, 0.5, 0.4608], ["Ga", 0.5, 0.8333, 0.4608], ["Ga", 0.5, 0.3333, 0.4608], ["Ga", 0.6667, 0.6667, 0.4608], ["Ga", 0.8333, 1.0, 0.4608], ["Ga", 0.6667, 0.1667, 0.4608], ["Ga", 0.8333, 0.5, 0.4608], ["Ga", 0.0, 0.8333, 0.4608], ["Ga", 1.0, 0.3333, 0.4608], ["N", 0.0, 0.5, 0.4463], ["N", 0.1667, 0.8333, 0.4463], ["N", 0.0, 0.0, 0.4463], ["N", 0.1667, 0.3333, 0.4463], ["N", 0.3333, 0.6667, 0.4463], ["N", 0.3333, 0.1667, 0.4463], ["N", 0.5, 0.5, 0.4463], ["N", 0.6667, 0.8333, 0.4463], ["N", 0.5, 0.0, 0.4463], ["N", 0.6667, 0.3333, 0.4463], ["N", 0.8333, 0.6667, 0.4463], ["N", 0.8333, 0.1667, 0.4463], ["Ga", 0.0, 0.5, 0.4018], ["Ga", 0.1667, 0.8333, 0.4018], ["Ga", 0.0, 0.0, 0.4018], ["Ga", 0.1667, 0.3333, 0.4018], ["Ga", 0.3333, 0.6667, 0.4018], ["Ga", 0.3333, 0.1667, 0.4018], ["Ga", 0.5, 0.5, 0.4018], ["Ga", 0.6667, 0.8333, 0.4018], ["Ga", 0.5, 0.0, 0.4018], ["Ga", 0.6667, 0.3333, 0.4018], ["Ga", 0.8333, 0.6667, 0.4018], ["Ga", 0.8333, 0.1667, 0.4018], ["N", 0.1667, 0.6667, 0.3872], ["N", 0.3333, 1.0, 0.3872], ["N", 0.1667, 0.1667, 0.3872], ["N", 0.3333, 0.5, 0.3872], ["N", 0.5, 0.8333, 0.3872], ["N", 0.5, 0.3333, 0.3872], ["N", 0.6667, 0.6667, 0.3872], ["N", 0.8333, 1.0, 0.3872], ["N", 0.6667, 0.1667, 0.3872], ["N", 0.8333, 0.5, 0.3872], ["N", 0.0, 0.8333, 0.3872], ["N", 1.0, 0.3333, 0.3872], ["H", 0.3333, 1.0, 0.364], ["H", 0.1667, 0.1667, 0.364], ["H", 0.3333, 0.5, 0.364], ["H", 0.5, 0.8333, 0.364], ["H", 0.6667, 0.6667, 0.364], ["H", 0.6667, 0.1667, 0.364], ["H", 0.8333, 0.5, 0.364], ["H", 0.0, 0.8333, 0.364], ["H", 1.0, 0.3333, 0.364], ["Ga", 0.9987, 0.4964, 0.0011], ["Ga", 0.1531, 0.8237, 0.0002], ["Ga", 0.9976, 0.9935, 0.9978], ["Ga", 0.1643, 0.3301, 0.9998], ["Ga", 0.3317, 0.6657, 0.0013], ["Ga", 0.3299, 0.1641, 0.9994], ["Ga", 0.4998, 0.4981, 0.0008], ["Ga", 0.6609, 0.8306, 1.0], ["Ga", 0.4994, 0.0024, 0.9989], ["Ga", 0.6666, 0.334, 0.0019], ["Ga", 0.8315, 0.6655, 0.9999], ["Ga", 0.8322, 0.1659, 0.9997], ["N", 0.1648, 0.6636, 0.0154], ["N", 0.3264, 0.9937, 0.0126], ["N", 0.1627, 0.1622, 0.0137], ["N", 0.3311, 0.497, 0.0141], ["N", 0.4966, 0.8357, 0.0148], ["N", 0.4968, 0.3288, 0.0148], ["N", 0.6641, 0.6665, 0.0151], ["N", 0.8319, 0.998, 0.0125], ["N", 0.6662, 0.1654, 0.015], ["N", 0.8342, 0.5009, 0.0148], ["N", 0.9935, 0.8317, 0.016], ["N", 0.9984, 0.3291, 0.0152], ["Ga", 0.1666, 0.6666, 0.0593], ["Ga", 0.3325, 0.9989, 0.0581], ["Ga", 0.1658, 0.1655, 0.0584], ["Ga", 0.333, 0.4994, 0.0589], ["Ga", 0.4998, 0.8342, 0.059], ["Ga", 0.4994, 0.3325, 0.0592], ["Ga", 0.6668, 0.667, 0.059], ["Ga", 0.8338, 0.9997, 0.0581], ["Ga", 0.6668, 0.1661, 0.0591], ["Ga", 0.834, 0.5009, 0.0592], ["Ga", 0.9991, 0.8334, 0.0593], ["Ga", 0.9998, 0.3325, 0.0592], ["N", 0.0, 0.5, 0.0736], ["N", 0.1667, 0.8333, 0.0736], ["N", 0.0, 0.0, 0.0736], ["N", 0.1667, 0.3333, 0.0736], ["N", 0.3333, 0.6667, 0.0736], ["N", 0.3333, 0.1667, 0.0736], ["N", 0.5, 0.5, 0.0736], ["N", 0.6667, 0.8333, 0.0736], ["N", 0.5, 0.0, 0.0736], ["N", 0.6667, 0.3333, 0.0736], ["N", 0.8333, 0.6667, 0.0736], ["N", 0.8333, 0.1667, 0.0736], ["Ga", 0.0, 0.5, 0.1181], ["Ga", 0.1667, 0.8333, 0.1181], ["Ga", 0.0, 0.0, 0.1181], ["Ga", 0.1667, 0.3333, 0.1181], ["Ga", 0.3333, 0.6667, 0.1181], ["Ga", 0.3333, 0.1667, 0.1181], ["Ga", 0.5, 0.5, 0.1181], ["Ga", 0.6667, 0.8333, 0.1181], ["Ga", 0.5, 0.0, 0.1181], ["Ga", 0.6667, 0.3333, 0.1181], ["Ga", 0.8333, 0.6667, 0.1181], ["Ga", 0.8333, 0.1667, 0.1181], ["N", 0.1667, 0.6667, 0.1327], ["N", 0.3333, 1.0, 0.1327], ["N", 0.1667, 0.1667, 0.1327], ["N", 0.3333, 0.5, 0.1327], ["N", 0.5, 0.8333, 0.1327], ["N", 0.5, 0.3333, 0.1327], ["N", 0.6667, 0.6667, 0.1327], ["N", 0.8333, 1.0, 0.1327], ["N", 0.6667, 0.1667, 0.1327], ["N", 0.8333, 0.5, 0.1327], ["N", 0.0, 0.8333, 0.1327], ["N", 1.0, 0.3333, 0.1327], ["Ga", 0.1667, 0.6667, 0.1772], ["Ga", 0.3333, 1.0, 0.1772], ["Ga", 0.1667, 0.1667, 0.1772], ["Ga", 0.3333, 0.5, 0.1772], ["Ga", 0.5, 0.8333, 0.1772], ["Ga", 0.5, 0.3333, 0.1772], ["Ga", 0.6667, 0.6667, 0.1772], ["Ga", 0.8333, 1.0, 0.1772], ["Ga", 0.6667, 0.1667, 0.1772], ["Ga", 0.8333, 0.5, 0.1772], ["Ga", 0.0, 0.8333, 0.1772], ["Ga", 1.0, 0.3333, 0.1772], ["N", 0.0, 0.5, 0.1917], ["N", 0.1667, 0.8333, 0.1917], ["N", 0.0, 0.0, 0.1917], ["N", 0.1667, 0.3333, 0.1917], ["N", 0.3333, 0.6667, 0.1917], ["N", 0.3333, 0.1667, 0.1917], ["N", 0.5, 0.5, 0.1917], ["N", 0.6667, 0.8333, 0.1917], ["N", 0.5, 0.0, 0.1917], ["N", 0.6667, 0.3333, 0.1917], ["N", 0.8333, 0.6667, 0.1917], ["N", 0.8333, 0.1667, 0.1917], ["Ga", 0.0, 0.5, 0.2362], ["Ga", 0.1667, 0.8333, 0.2362], ["Ga", 0.0, 0.0, 0.2362], ["Ga", 0.1667, 0.3333, 0.2362], ["Ga", 0.3333, 0.6667, 0.2362], ["Ga", 0.3333, 0.1667, 0.2362], ["Ga", 0.5, 0.5, 0.2362], ["Ga", 0.6667, 0.8333, 0.2362], ["Ga", 0.5, 0.0, 0.2362], ["Ga", 0.6667, 0.3333, 0.2362], ["Ga", 0.8333, 0.6667, 0.2362], ["Ga", 0.8333, 0.1667, 0.2362], ["N", 0.1667, 0.6667, 0.2508], ["N", 0.3333, 1.0, 0.2508], ["N", 0.1667, 0.1667, 0.2508], ["N", 0.3333, 0.5, 0.2508], ["N", 0.5, 0.8333, 0.2508], ["N", 0.5, 0.3333, 0.2508], ["N", 0.6667, 0.6667, 0.2508], ["N", 0.8333, 1.0, 0.2508], ["N", 0.6667, 0.1667, 0.2508], ["N", 0.8333, 0.5, 0.2508], ["N", 0.0, 0.8333, 0.2508], ["N", 1.0, 0.3333, 0.2508], ["H", 0.3333, 1.0, 0.274], ["H", 0.1667, 0.1667, 0.274], ["H", 0.3333, 0.5, 0.274], ["H", 0.5, 0.8333, 0.274], ["H", 0.6667, 0.6667, 0.274], ["H", 0.6667, 0.1667, 0.274], ["H", 0.8333, 0.5, 0.274], ["H", 0.0, 0.8333, 0.274], ["H", 1.0, 0.3333, 0.274], ["Ti", 0.243, 0.2429, 0.9265], ["O", 0.0301, 0.4739, 0.9601], ["O", 0.505, 0.5101, 0.6831], ["O", 0.2597, 0.9392, 0.7376], ["Ti", 0.6934, 0.8121, 0.8851], ["O", 0.3246, 0.1952, 0.6808], ["O", 0.6364, 0.7038, 0.7397], ["O", 0.4912, 0.1747, 0.7276], ["Ti", 0.6906, 0.2186, 0.9371], ["Ti", 0.9292, 0.0867, 0.7682], ["Ti", 0.1874, 0.9672, 0.8661], ["O", 0.3241, 0.1633, 0.9567], ["O", 0.7263, 0.2392, 0.7401], ["Hf", 0.0997, 0.3635, 0.8086], ["Hf", 0.1736, 0.5034, 0.7085], ["O", 0.7811, 0.9729, 0.7975], ["O", 0.0748, 0.0716, 0.7419], ["O", 0.0664, 0.2093, 0.9055], ["Ti", 0.1649, 0.1736, 0.7027], ["O", 0.276, 0.8777, 0.9392], ["O", 0.172, 0.8223, 0.6786], ["O", 0.5281, 0.0583, 0.9575], ["O", 0.667, 0.3324, 0.8568], ["O", 0.3101, 0.7138, 0.9009], ["Hf", 0.4598, 0.5015, 0.7597], ["O", 0.7961, 0.7608, 0.9089], ["O", 0.6681, 0.4717, 0.903], ["O", 0.2869, 0.1253, 0.902], ["O", 0.6312, 0.3176, 0.6796], ["O", 0.0561, 0.7369, 0.9645], ["O", 0.8417, 0.5845, 0.841], ["O", 0.0437, 0.546, 0.858], ["Ti", 0.485, 0.3363, 0.7081], ["O", 0.1594, 0.3273, 0.6832], ["O", 0.3755, 0.3759, 0.9056], ["O", 0.0527, 0.3911, 0.7414], ["O", 0.9811, 0.7711, 0.7845], ["O", 0.7089, 0.2717, 0.7986], ["O", 0.5464, 0.1844, 0.9088], ["Ti", 0.1144, 0.9296, 0.7571], ["O", 0.8816, 0.5314, 0.7305], ["Ti", 0.5616, 0.1747, 0.766], ["Hf", 0.613, 0.865, 0.7636], ["Hf", 0.4803, 0.2918, 0.8794], ["O", 0.2276, 0.4386, 0.8465], ["O", 0.8458, 0.3215, 0.9085], ["O", 0.0016, 0.9546, 0.9564], ["Ti", 0.9987, 0.6621, 0.8167], ["O", 0.9377, 0.2336, 0.8406], ["O", 0.7903, 0.1826, 0.6792], ["O", 0.1202, 0.095, 0.8498], ["Ti", 0.0069, 0.3258, 0.9339], ["O", 0.3668, 0.7029, 0.8466], ["O", 0.3599, 0.5576, 0.7298], ["Hf", 0.3312, 0.8538, 0.7082], ["O", 0.8173, 0.5171, 0.785], ["O", 0.151, 0.3059, 0.9572], ["O", 0.7983, 0.6645, 0.9583], ["Ti", 0.3761, 0.0526, 0.9301], ["O", 0.3173, 0.4157, 0.7951], ["Hf", 0.655, 0.422, 0.8165], ["Ti", 0.4438, 0.8733, 0.8692], ["O", 0.0635, 0.8955, 0.8965], ["O", 0.8345, 0.9845, 0.8718], ["O", 0.5799, 0.0017, 0.8441], ["O", 0.1201, 0.8158, 0.8381], ["O", 0.6074, 0.4628, 0.7369], ["O", 0.7972, 0.002, 0.741], ["O", 0.8721, 0.6553, 0.676], ["Ti", 0.9641, 0.8064, 0.9326], ["O", 0.4955, 0.0138, 0.6805], ["O", 0.0317, 0.52, 0.6794], ["O", 0.8384, 0.189, 0.9567], ["O", 0.4823, 0.2713, 0.7885], ["O", 0.9051, 0.2328, 0.783], ["O", 0.5358, 0.6524, 0.9109], ["Ti", 0.9972, 0.1362, 0.8671], ["O", 0.1245, 0.4745, 0.9088], ["O", 0.9661, 0.7891, 0.7285], ["O", 0.4957, 0.8395, 0.7268], ["O", 0.3391, 0.9455, 0.8813], ["Hf", 0.8467, 0.4817, 0.8822], ["O", 0.363, 0.1448, 0.8468], ["Ti", 0.4794, 0.757, 0.9318], ["O", 0.6271, 0.7186, 0.8511], ["Hf", 0.4575, 0.5865, 0.827], ["O", 0.4848, 0.4175, 0.8421], ["O", 0.5673, 0.0188, 0.7795], ["O", 0.6477, 0.8068, 0.6776], ["Hf", 0.1491, 0.6596, 0.9345], ["O", 0.045, 0.5141, 0.7977], ["Hf", 0.8946, 0.4011, 0.7623], ["Ti", 0.645, 0.5817, 0.9315], ["O", 0.6959, 0.3475, 0.9603], ["O", 0.0949, 0.1855, 0.7969], ["Hf", 0.8012, 0.6406, 0.753], ["O", 0.1721, 0.6746, 0.7247], ["O", 0.4797, 0.6924, 0.7879], ["O", 0.2178, 0.0296, 0.7898], ["O", 0.5148, 0.492, 0.9597], ["Hf", 0.287, 0.2027, 0.8114], ["Ti", 0.003, 0.6703, 0.701], ["Ti", 0.2035, 0.564, 0.8712], ["O", 0.6158, 0.5664, 0.7939], ["Hf", 0.7369, 0.115, 0.8172], ["O", 0.0413, 0.0415, 0.6792], ["Ti", 0.5211, 0.6891, 0.7026], ["Ti", 0.6501, 0.1803, 0.6993], ["O", 0.9752, 0.6336, 0.9114], ["O", 0.5761, 0.8935, 0.8995], ["O", 0.3503, 0.68, 0.6803], ["O", 0.3398, 0.3136, 0.7316], ["O", 0.3235, 0.6689, 0.959], ["O", 0.6152, 0.8218, 0.9593]]}, "structure_after_r2scan": {"lattice_angstrom": [[9.567, 5.524, 0.0], [-9.567, 5.524, 0.0], [0.0, 0.0, 43.976]], "sites_fractional": [["Ga", 0.0016, 0.5014, 0.6382], ["Ga", 0.1663, 0.8344, 0.6369], ["Ga", 0.003, 0.0038, 0.638], ["Ga", 0.166, 0.3332, 0.6392], ["Ga", 0.3347, 0.6703, 0.6376], ["Ga", 0.3325, 0.17, 0.6383], ["Ga", 0.502, 0.5031, 0.64], ["Ga", 0.6677, 0.8346, 0.6365], ["Ga", 0.5001, 0.0027, 0.6377], ["Ga", 0.6653, 0.3353, 0.637], ["Ga", 0.8355, 0.6667, 0.6363], ["Ga", 0.8304, 0.1693, 0.6386], ["N", 0.1681, 0.6683, 0.6227], ["N", 0.3333, 0.0038, 0.6239], ["N", 0.1683, 0.1708, 0.623], ["N", 0.3337, 0.5009, 0.6247], ["N", 0.5008, 0.8369, 0.623], ["N", 0.499, 0.3367, 0.6238], ["N", 0.6678, 0.6662, 0.6233], ["N", 0.835, 0.0038, 0.6244], ["N", 0.6645, 0.1683, 0.6227], ["N", 0.8338, 0.4973, 0.6228], ["N", 0.0012, 0.8375, 0.623], ["N", 0.0002, 0.333, 0.6243], ["Ga", 0.1669, 0.6667, 0.5788], ["Ga", 0.3335, 0.0009, 0.5792], ["Ga", 0.1671, 0.1677, 0.579], ["Ga", 0.3334, 0.4997, 0.5798], ["Ga", 0.4997, 0.8339, 0.5788], ["Ga", 0.4997, 0.3341, 0.5793], ["Ga", 0.6663, 0.6658, 0.579], ["Ga", 0.834, 0.001, 0.5794], ["Ga", 0.6663, 0.1668, 0.5788], ["Ga", 0.8336, 0.4991, 0.5788], ["Ga", 0.0004, 0.8343, 0.5788], ["Ga", 0.0003, 0.3333, 0.5796], ["N", 0.0, 0.5, 0.5644], ["N", 0.1667, 0.8333, 0.5644], ["N", 0.0, 0.0, 0.5644], ["N", 0.1667, 0.3333, 0.5644], ["N", 0.3333, 0.6667, 0.5644], ["N", 0.3333, 0.1667, 0.5644], ["N", 0.5, 0.5, 0.5644], ["N", 0.6667, 0.8333, 0.5644], ["N", 0.5, 0.0, 0.5644], ["N", 0.6667, 0.3333, 0.5644], ["N", 0.8333, 0.6667, 0.5644], ["N", 0.8333, 0.1667, 0.5644], ["Ga", 0.0, 0.5, 0.5199], ["Ga", 0.1667, 0.8333, 0.5199], ["Ga", 0.0, 0.0, 0.5199], ["Ga", 0.1667, 0.3333, 0.5199], ["Ga", 0.3333, 0.6667, 0.5199], ["Ga", 0.3333, 0.1667, 0.5199], ["Ga", 0.5, 0.5, 0.5199], ["Ga", 0.6667, 0.8333, 0.5199], ["Ga", 0.5, 0.0, 0.5199], ["Ga", 0.6667, 0.3333, 0.5199], ["Ga", 0.8333, 0.6667, 0.5199], ["Ga", 0.8333, 0.1667, 0.5199], ["N", 0.1667, 0.6667, 0.5054], ["N", 0.3333, 1.0, 0.5054], ["N", 0.1667, 0.1667, 0.5054], ["N", 0.3333, 0.5, 0.5054], ["N", 0.5, 0.8333, 0.5054], ["N", 0.5, 0.3333, 0.5054], ["N", 0.6667, 0.6667, 0.5054], ["N", 0.8333, 1.0, 0.5054], ["N", 0.6667, 0.1667, 0.5054], ["N", 0.8333, 0.5, 0.5054], ["N", 0.0, 0.8333, 0.5054], ["N", 1.0, 0.3333, 0.5054], ["Ga", 0.1667, 0.6667, 0.4608], ["Ga", 0.3333, 1.0, 0.4608], ["Ga", 0.1667, 0.1667, 0.4608], ["Ga", 0.3333, 0.5, 0.4608], ["Ga", 0.5, 0.8333, 0.4608], ["Ga", 0.5, 0.3333, 0.4608], ["Ga", 0.6667, 0.6667, 0.4608], ["Ga", 0.8333, 1.0, 0.4608], ["Ga", 0.6667, 0.1667, 0.4608], ["Ga", 0.8333, 0.5, 0.4608], ["Ga", 0.0, 0.8333, 0.4608], ["Ga", 1.0, 0.3333, 0.4608], ["N", 0.0, 0.5, 0.4463], ["N", 0.1667, 0.8333, 0.4463], ["N", 0.0, 0.0, 0.4463], ["N", 0.1667, 0.3333, 0.4463], ["N", 0.3333, 0.6667, 0.4463], ["N", 0.3333, 0.1667, 0.4463], ["N", 0.5, 0.5, 0.4463], ["N", 0.6667, 0.8333, 0.4463], ["N", 0.5, 0.0, 0.4463], ["N", 0.6667, 0.3333, 0.4463], ["N", 0.8333, 0.6667, 0.4463], ["N", 0.8333, 0.1667, 0.4463], ["Ga", 0.0, 0.5, 0.4018], ["Ga", 0.1667, 0.8333, 0.4018], ["Ga", 0.0, 0.0, 0.4018], ["Ga", 0.1667, 0.3333, 0.4018], ["Ga", 0.3333, 0.6667, 0.4018], ["Ga", 0.3333, 0.1667, 0.4018], ["Ga", 0.5, 0.5, 0.4018], ["Ga", 0.6667, 0.8333, 0.4018], ["Ga", 0.5, 0.0, 0.4018], ["Ga", 0.6667, 0.3333, 0.4018], ["Ga", 0.8333, 0.6667, 0.4018], ["Ga", 0.8333, 0.1667, 0.4018], ["N", 0.1667, 0.6667, 0.3872], ["N", 0.3333, 1.0, 0.3872], ["N", 0.1667, 0.1667, 0.3872], ["N", 0.3333, 0.5, 0.3872], ["N", 0.5, 0.8333, 0.3872], ["N", 0.5, 0.3333, 0.3872], ["N", 0.6667, 0.6667, 0.3872], ["N", 0.8333, 1.0, 0.3872], ["N", 0.6667, 0.1667, 0.3872], ["N", 0.8333, 0.5, 0.3872], ["N", 0.0, 0.8333, 0.3872], ["N", 1.0, 0.3333, 0.3872], ["H", 0.3333, 1.0, 0.364], ["H", 0.1667, 0.1667, 0.364], ["H", 0.3333, 0.5, 0.364], ["H", 0.5, 0.8333, 0.364], ["H", 0.6667, 0.6667, 0.364], ["H", 0.6667, 0.1667, 0.364], ["H", 0.8333, 0.5, 0.364], ["H", 0.0, 0.8333, 0.364], ["H", 1.0, 0.3333, 0.364], ["Ga", 0.0016, 0.4963, 0.0007], ["Ga", 0.1567, 0.8243, 0.0003], ["Ga", 0.0002, 0.9938, 0.9976], ["Ga", 0.167, 0.3297, 0.0002], ["Ga", 0.3336, 0.666, 0.0006], ["Ga", 0.3317, 0.1645, 0.0005], ["Ga", 0.5026, 0.4985, 0.0003], ["Ga", 0.6625, 0.8306, 0.9994], ["Ga", 0.5038, 0.0038, 0.0002], ["Ga", 0.6697, 0.3344, 0.0014], ["Ga", 0.8319, 0.6653, 0.0001], ["Ga", 0.8349, 0.1659, 0.0002], ["N", 0.1669, 0.6636, 0.0152], ["N", 0.3295, 0.9944, 0.0131], ["N", 0.1641, 0.1617, 0.0142], ["N", 0.334, 0.4978, 0.0139], ["N", 0.4987, 0.8351, 0.0147], ["N", 0.5001, 0.3298, 0.0148], ["N", 0.6658, 0.6671, 0.015], ["N", 0.8337, 0.9972, 0.0125], ["N", 0.6704, 0.1676, 0.0156], ["N", 0.837, 0.5014, 0.0147], ["N", 0.996, 0.8309, 0.0156], ["N", 0.0012, 0.3295, 0.0153], ["Ga", 0.1668, 0.6665, 0.0592], ["Ga", 0.3326, 0.9988, 0.0584], ["Ga", 0.1656, 0.1655, 0.0587], ["Ga", 0.3334, 0.4996, 0.0587], ["Ga", 0.5, 0.8338, 0.0589], ["Ga", 0.5, 0.3329, 0.0591], ["Ga", 0.6669, 0.6671, 0.059], ["Ga", 0.8338, 0.9994, 0.058], ["Ga", 0.6675, 0.1668, 0.0594], ["Ga", 0.8344, 0.501, 0.059], ["Ga", 0.9992, 0.8333, 0.0591], ["Ga", 0.0001, 0.3328, 0.0592], ["N", 0.0, 0.5, 0.0736], ["N", 0.1667, 0.8333, 0.0736], ["N", 0.0, 0.0, 0.0736], ["N", 0.1667, 0.3333, 0.0736], ["N", 0.3333, 0.6667, 0.0736], ["N", 0.3333, 0.1667, 0.0736], ["N", 0.5, 0.5, 0.0736], ["N", 0.6667, 0.8333, 0.0736], ["N", 0.5, 0.0, 0.0736], ["N", 0.6667, 0.3333, 0.0736], ["N", 0.8333, 0.6667, 0.0736], ["N", 0.8333, 0.1667, 0.0736], ["Ga", 0.0, 0.5, 0.1181], ["Ga", 0.1667, 0.8333, 0.1181], ["Ga", 0.0, 0.0, 0.1181], ["Ga", 0.1667, 0.3333, 0.1181], ["Ga", 0.3333, 0.6667, 0.1181], ["Ga", 0.3333, 0.1667, 0.1181], ["Ga", 0.5, 0.5, 0.1181], ["Ga", 0.6667, 0.8333, 0.1181], ["Ga", 0.5, 0.0, 0.1181], ["Ga", 0.6667, 0.3333, 0.1181], ["Ga", 0.8333, 0.6667, 0.1181], ["Ga", 0.8333, 0.1667, 0.1181], ["N", 0.1667, 0.6667, 0.1327], ["N", 0.3333, 1.0, 0.1327], ["N", 0.1667, 0.1667, 0.1327], ["N", 0.3333, 0.5, 0.1327], ["N", 0.5, 0.8333, 0.1327], ["N", 0.5, 0.3333, 0.1327], ["N", 0.6667, 0.6667, 0.1327], ["N", 0.8333, 1.0, 0.1327], ["N", 0.6667, 0.1667, 0.1327], ["N", 0.8333, 0.5, 0.1327], ["N", 0.0, 0.8333, 0.1327], ["N", 1.0, 0.3333, 0.1327], ["Ga", 0.1667, 0.6667, 0.1772], ["Ga", 0.3333, 1.0, 0.1772], ["Ga", 0.1667, 0.1667, 0.1772], ["Ga", 0.3333, 0.5, 0.1772], ["Ga", 0.5, 0.8333, 0.1772], ["Ga", 0.5, 0.3333, 0.1772], ["Ga", 0.6667, 0.6667, 0.1772], ["Ga", 0.8333, 1.0, 0.1772], ["Ga", 0.6667, 0.1667, 0.1772], ["Ga", 0.8333, 0.5, 0.1772], ["Ga", 0.0, 0.8333, 0.1772], ["Ga", 1.0, 0.3333, 0.1772], ["N", 0.0, 0.5, 0.1917], ["N", 0.1667, 0.8333, 0.1917], ["N", 0.0, 0.0, 0.1917], ["N", 0.1667, 0.3333, 0.1917], ["N", 0.3333, 0.6667, 0.1917], ["N", 0.3333, 0.1667, 0.1917], ["N", 0.5, 0.5, 0.1917], ["N", 0.6667, 0.8333, 0.1917], ["N", 0.5, 0.0, 0.1917], ["N", 0.6667, 0.3333, 0.1917], ["N", 0.8333, 0.6667, 0.1917], ["N", 0.8333, 0.1667, 0.1917], ["Ga", 0.0, 0.5, 0.2362], ["Ga", 0.1667, 0.8333, 0.2362], ["Ga", 0.0, 0.0, 0.2362], ["Ga", 0.1667, 0.3333, 0.2362], ["Ga", 0.3333, 0.6667, 0.2362], ["Ga", 0.3333, 0.1667, 0.2362], ["Ga", 0.5, 0.5, 0.2362], ["Ga", 0.6667, 0.8333, 0.2362], ["Ga", 0.5, 0.0, 0.2362], ["Ga", 0.6667, 0.3333, 0.2362], ["Ga", 0.8333, 0.6667, 0.2362], ["Ga", 0.8333, 0.1667, 0.2362], ["N", 0.1667, 0.6667, 0.2508], ["N", 0.3333, 1.0, 0.2508], ["N", 0.1667, 0.1667, 0.2508], ["N", 0.3333, 0.5, 0.2508], ["N", 0.5, 0.8333, 0.2508], ["N", 0.5, 0.3333, 0.2508], ["N", 0.6667, 0.6667, 0.2508], ["N", 0.8333, 1.0, 0.2508], ["N", 0.6667, 0.1667, 0.2508], ["N", 0.8333, 0.5, 0.2508], ["N", 0.0, 0.8333, 0.2508], ["N", 1.0, 0.3333, 0.2508], ["H", 0.3333, 1.0, 0.274], ["H", 0.1667, 0.1667, 0.274], ["H", 0.3333, 0.5, 0.274], ["H", 0.5, 0.8333, 0.274], ["H", 0.6667, 0.6667, 0.274], ["H", 0.6667, 0.1667, 0.274], ["H", 0.8333, 0.5, 0.274], ["H", 0.0, 0.8333, 0.274], ["H", 1.0, 0.3333, 0.274], ["Ti", 0.2408, 0.2294, 0.9261], ["O", 0.0357, 0.4772, 0.96], ["O", 0.5052, 0.5082, 0.6829], ["O", 0.2618, 0.9387, 0.738], ["Ti", 0.7068, 0.8254, 0.8859], ["O", 0.3255, 0.1946, 0.6806], ["O", 0.6388, 0.7012, 0.7386], ["O", 0.4907, 0.1738, 0.7273], ["Ti", 0.6991, 0.2184, 0.9373], ["Ti", 0.93, 0.0856, 0.7669], ["Ti", 0.1871, 0.9604, 0.8647], ["O", 0.3243, 0.1593, 0.9582], ["O", 0.7261, 0.2398, 0.7394], ["Hf", 0.0947, 0.3586, 0.8087], ["Hf", 0.1744, 0.5024, 0.7086], ["O", 0.785, 0.969, 0.7954], ["O", 0.0786, 0.071, 0.7412], ["O", 0.0717, 0.2069, 0.9065], ["Ti", 0.1656, 0.1722, 0.7023], ["O", 0.3039, 0.8777, 0.932], ["O", 0.1741, 0.8224, 0.6785], ["O", 0.537, 0.0626, 0.9595], ["O", 0.6683, 0.3226, 0.857], ["O", 0.314, 0.6977, 0.8986], ["Hf", 0.4581, 0.4992, 0.7598], ["O", 0.8036, 0.765, 0.9096], ["O", 0.6713, 0.4687, 0.903], ["O", 0.2966, 0.1152, 0.9028], ["O", 0.6326, 0.3167, 0.6795], ["O", 0.0839, 0.7586, 0.9618], ["O", 0.8388, 0.5746, 0.8409], ["O", 0.0442, 0.5346, 0.8589], ["Ti", 0.4866, 0.3359, 0.7081], ["O", 0.1614, 0.3276, 0.683], ["O", 0.374, 0.365, 0.9061], ["O", 0.0569, 0.3941, 0.7421], ["O", 0.974, 0.7695, 0.7834], ["O", 0.7064, 0.2656, 0.7982], ["O", 0.5504, 0.1756, 0.909], ["Ti", 0.1151, 0.9287, 0.757], ["O", 0.8839, 0.5315, 0.7302], ["Ti", 0.5601, 0.1724, 0.7656], ["Hf", 0.6178, 0.865, 0.7616], ["Hf", 0.4848, 0.2871, 0.8799], ["O", 0.1789, 0.3786, 0.8508], ["O", 0.8489, 0.3171, 0.9086], ["O", 0.0073, 0.9601, 0.9562], ["Ti", 0.9914, 0.6569, 0.8152], ["O", 0.9221, 0.2203, 0.8386], ["O", 0.7918, 0.1812, 0.679], ["O", 0.1154, 0.0863, 0.8494], ["Ti", 0.0141, 0.323, 0.9353], ["O", 0.3608, 0.6642, 0.845], ["O", 0.3606, 0.5555, 0.7297], ["Hf", 0.3325, 0.8538, 0.7084], ["O", 0.8161, 0.5138, 0.7846], ["O", 0.154, 0.3021, 0.958], ["O", 0.8101, 0.6656, 0.9584], ["Ti", 0.3889, 0.0572, 0.933], ["O", 0.3221, 0.4202, 0.7974], ["Hf", 0.6574, 0.4144, 0.8169], ["Ti", 0.4398, 0.847, 0.866], ["O", 0.074, 0.8892, 0.8971], ["O", 0.8482, 0.999, 0.8753], ["O", 0.5816, 0.97, 0.8411], ["O", 0.1041, 0.808, 0.837], ["O", 0.6067, 0.4598, 0.7369], ["O", 0.8004, 0.0047, 0.7389], ["O", 0.8728, 0.6548, 0.6758], ["Ti", 0.9723, 0.8097, 0.9329], ["O", 0.496, 0.013, 0.6804], ["O", 0.0321, 0.518, 0.6794], ["O", 0.843, 0.1874, 0.9574], ["O", 0.4805, 0.2691, 0.7886], ["O", 0.9037, 0.2296, 0.7818], ["O", 0.5441, 0.6516, 0.9102], ["Ti", 0.0099, 0.1507, 0.8664], ["O", 0.1273, 0.4683, 0.9098], ["O", 0.9688, 0.7889, 0.7278], ["O", 0.4958, 0.8356, 0.7258], ["O", 0.3333, 0.9201, 0.8699], ["Hf", 0.8505, 0.4767, 0.8823], ["O", 0.3614, 0.1482, 0.8472], ["Ti", 0.4828, 0.7538, 0.9306], ["O", 0.6488, 0.7364, 0.8509], ["Hf", 0.4925, 0.5977, 0.8257], ["O", 0.4987, 0.4241, 0.8434], ["O", 0.5677, 0.0161, 0.7774], ["O", 0.6466, 0.8057, 0.6772], ["Hf", 0.157, 0.66, 0.9323], ["O", 0.0418, 0.5124, 0.7979], ["Hf", 0.8947, 0.3997, 0.762], ["Ti", 0.6552, 0.5848, 0.931], ["O", 0.7025, 0.3482, 0.96], ["O", 0.0967, 0.1869, 0.7957], ["Hf", 0.8028, 0.6401, 0.7524], ["O", 0.174, 0.6745, 0.7244], ["O", 0.4905, 0.694, 0.7864], ["O", 0.2149, 0.0264, 0.7903], ["O", 0.5253, 0.4954, 0.9594], ["Hf", 0.2849, 0.2016, 0.8113], ["Ti", 0.0045, 0.6703, 0.7008], ["Ti", 0.1989, 0.5383, 0.8709], ["O", 0.6211, 0.5647, 0.7937], ["Hf", 0.7342, 0.1065, 0.816], ["O", 0.0417, 0.0406, 0.6789], ["Ti", 0.5211, 0.6858, 0.702], ["Ti", 0.6523, 0.1792, 0.6991], ["O", 0.9755, 0.6268, 0.9117], ["O", 0.5757, 0.89, 0.8988], ["O", 0.3493, 0.6763, 0.6801], ["O", 0.3407, 0.3131, 0.7316], ["O", 0.3263, 0.669, 0.9584], ["O", 0.6181, 0.8201, 0.9587]]}, "definitions": "The barrier for holes is the channel's valence edge less the insulator's, and that for electrons is the insulator's conduction edge less the channel's. By our own rule, the glass's valence edge passes over one filled level for every 20 anions, which in oxides usually puts it 0.2 to 0.7 eV under the highest, and with nitrogen can put it further. Its conduction edge passes over up to as many empty levels that are spread over fewer than ten atoms.", "run_times": ["r²SCAN and HSE06 on the channel's crystal (4 atoms): 11 s on 16 vCPUs (Intel Xeon).", "melt, quench and vibrations of the glass with PET-MAD, 6 runs (105 atoms): 894 to 1,101 s each on 4 vCPUs (Intel Xeon).", "r²SCAN relaxation of the glass in the DFT code, 6 runs (105 atoms): 194 to 494 s each on 16 vCPUs (AMD EPYC).", "levels of the glass in the DFT code, once with HSE06 and twice with dielectric-dependent PBE0, 6 runs (105 atoms): 345 to 821 s each on 16 vCPUs (AMD EPYC, Intel Xeon).", "melt and quench of the insulator on the channel with PET-MAD, 10 runs (282 atoms): 1,257 to 3,407 s each on 16 vCPUs (AMD EPYC).", "r²SCAN relaxation of the stack in the DFT code, 10 runs (372 atoms): 469 to 1,020 s each on 16 vCPUs (AMD EPYC, Intel Xeon)."]}